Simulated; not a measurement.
{"formula": "La2Ir3AlSi4", "space_group": "P-4m2", "property": "Bader charges", "method": {"name": "r²SCAN, with Bader's analysis of the density", "program": "our DFT code", "known_error": "In our tests on over 100 crystals, our DFT code's and VASP's mean charges of an element differed by 0.01 e in the median, and by about 0.3 e at most, in perchlorates, where our DFT code's match a calculation with all the electrons."}, "notes": ["Sites are numbered by element in the order of the structure's list, and are given only where an element's atoms differ by 0.05 e or more.", "A Bader charge is not an oxidation state: in a salt it's usually smaller, and in an alloy it also counts how the atoms share the space.", "Our own script averages the atoms' charges, and gives any maximum of the density on a bond between two like atoms of a non-metal or metalloid to those atoms.", "Electrons between the atoms, as in an electride, count as an atom's unless the density has a maximum there.", "The values leave out spin–orbit coupling."], "structure": {"cell": {"a": 4.198, "c": 10.21}, "sites": [["La", "2g", 0, 0.5, 0.2578], ["Ir", "1a", 0, 0, 0], ["Ir", "2g", 0, 0.5, 0.6203], ["Al", "1b", 0.5, 0.5, 0], ["Si", "1c", 0.5, 0.5, 0.5], ["Si", "1d", 0, 0, 0.5], ["Si", "2g", 0, 0.5, 0.859]], "relaxed_in": "r²SCAN", "starting_structure": "a calculated one from the Alexandria database"}, "values": {"mean_charges_e": {"La": 1.57, "Ir": -1.9, "Al": 1.75, "Si": 0.2}, "charges_of_unlike_sites_e": {"Ir1": -1.6, "Ir2": -2.05, "Si1": 0.98, "Si2": 0.93, "Si3": -0.55}, "mean_basin_volumes_Å3": {"La": 19.8, "Ir": 24.3, "Al": 7.8, "Si": 14.9}}, "ground_state": {"method": "r²SCAN", "program": "our DFT code", "energy_above_hull_meV_per_atom": 59, "magnetic_order": "none"}, "run_times": {"this_property": ["Our DFT code, r²SCAN single point with Bader charges (10 atoms, 486 k-points): 41 s on 4 vCPUs (AMD EPYC)."]}}